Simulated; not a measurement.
{"formula": "Ca2Ni3GaSi4", "space_group": "P-4m2", "property": "electric field gradients and quadrupole couplings", "method": {"name": "r²SCAN", "program": "our DFT code", "known_error": "In our tests on 74 crystals, 83 quadrupole couplings of various elements lay typically 10% from the measured ones, and within 25% four times in five, though small ones can be far off."}, "notes": ["The gradients are for atoms at rest. Vzz is the tensor's principal value of largest size. A coupling is the size of eQVzz/h, for the isotope's tabulated quadrupole moment Q (Stone, IAEA, INDC(NDS)-0833, 2021). A site's number counts its element's sites in the structure's order."], "caution": "Some of these results are doubtful; see the notes after them.", "structure": {"cell": {"a": 3.959, "c": 9.894}, "sites": [["Ca", "2g", 0, 0.5, 0.2578], ["Ni", "1a", 0, 0, 0], ["Ni", "2g", 0, 0.5, 0.6209], ["Ga", "1b", 0.5, 0.5, 0], ["Si", "1c", 0.5, 0.5, 0.5], ["Si", "1d", 0, 0, 0.5], ["Si", "2g", 0, 0.5, 0.8533]], "relaxed_in": "r²SCAN", "starting_structure": "a calculated one from the Alexandria database"}, "values": {"sites": {"Ca": {"Vzz_1e21_V_per_m2": 1.66, "asymmetry": 0.43, "isotope": "43Ca", "quadrupole_coupling_size_MHz": 1.64, "highest_NQR_line_MHz": 0.344}, "Ni1": {"Vzz_1e21_V_per_m2": -0.65, "asymmetry": 0.0, "isotope": "61Ni", "quadrupole_coupling_size_MHz": 2.53, "highest_NQR_line_MHz": 1.27}, "Ni2": {"Vzz_1e21_V_per_m2": -0.94, "asymmetry": 0.27, "isotope": "61Ni", "quadrupole_coupling_size_MHz": 3.67, "highest_NQR_line_MHz": 1.86}, "Ga": {"Vzz_1e21_V_per_m2": -3.08, "asymmetry": 0.0, "Vzz_axis": "along c", "isotope": "69Ga", "quadrupole_coupling_size_MHz": 12.7, "highest_NQR_line_MHz": 6.36}, "Si1": {"Vzz_1e21_V_per_m2": -2.94, "asymmetry": 0.0}, "Si2": {"Vzz_1e21_V_per_m2": -2.73, "asymmetry": 0.0}, "Si3": {"Vzz_1e21_V_per_m2": 1.3, "asymmetry": 0.23}}}, "ground_state": {"method": "r²SCAN", "program": "our DFT code", "energy_above_hull_meV_per_atom": 21, "magnetic_order": "none"}, "notes_on_the_results": {"notes": ["By Löwdin's projections, Ga's p orbital along the axis of Vzz holds 0.83 electrons, and the two across it 0.79 each on average. These counts move charge from anions to cations, so they compare only between sites with like neighbours, and to about 0.03 electron. In our tests an imbalance of under 0.2 electron followed the gradient poorly.", "The gradient at Ni1 and Ni2 is less sure than the known error says. In our repeats of gradients over 0.3 × 10²¹ V/m² that passed our other checks, our DFT code's and VASP's sizes differed by over a quarter at 17 of 48 sites of Ni and 12 of 44 of Ir, against 4% of all others.", "At Ca, Ni1, Ni2, Si1, Si2 and Si3, a coarser mesh of k-points may change the gradient by up to a quarter, or by 0.04 × 10²¹ V/m² where it is small."]}, "run_times": {"this_property": ["Our DFT code, r²SCAN single point with electric field gradients, 2 runs (10 atoms): 13 s (1,280 k-points) and 26 s (2,560 k-points) on 16 vCPUs (AMD EPYC).", "Our DFT code, r²SCAN single point (10 atoms, 588 k-points): 28 s on 4 vCPUs (AMD EPYC).", "Together these used 12 vCPU-minutes."]}}